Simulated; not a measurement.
{"formula": "NaAg2CuCl6", "space_group": "P1", "property": "electric field gradients and quadrupole couplings", "method": {"name": "r²SCAN+U (U = 3 eV on Cu)", "program": "dft", "known_error": "In our tests on 74 crystals, none a known magnet or with a U, 83 quadrupole couplings lay typically 10% from the measured ones, but small ones can be far off, and in four salts with nearly degenerate d orbitals Fe's Mössbauer splittings were mostly 1.6 to 3 times too large."}, "notes": ["The gradients are for atoms at rest. Vzz is the tensor's principal value of largest size. A coupling is the size of eQVzz/h, for the isotope's tabulated quadrupole moment Q (Stone, IAEA, INDC(NDS)-0833, 2021). A site's number counts its element's sites in the structure's order.", "The gradients are those of the magnetic state, whose order, uneven filling of the orbitals or slight distortion can give a site a gradient or an asymmetry that the structure's symmetry forbids. Where it makes a site's atoms differ, the largest is given. An NQR line leaves out the hyperfine field of that order, which would split it.", "The remaining notes are on the crystal's structure and ground state.", "In our tests on five chlorides and bromides, the gap in r²SCAN with a U was up to 1.5 eV too narrow.", "r²SCAN+U can choose the wrong magnetic order, or give one to a crystal that really has none.", "Where Cu is beyond divalent, the gap and the moments can be false: r²SCAN with a U gave both to LaCuO₃, whose films are paramagnetic metals (Wang et al., arXiv:2504.07369, 2025)."], "caution": "Some of these results are doubtful; see the notes after them.", "structure": {"cell": {"a": 6.441, "b": 6.509, "c": 6.941, "alpha": 62.71, "beta": 88.66, "gamma": 65.59}, "sites": [["Na", "1a", 0, 0, 0], ["Ag", "1a", 0.2974, 0.3985, 0.8924], ["Ag", "1a", 0.8035, 0.3859, 0.4249], ["Cu", "1a", 0.4789, 0.0228, 0.4634], ["Cl", "1a", 0.0681, 0.5051, 0.1848], ["Cl", "1a", 0.2653, 0.8681, 0.7014], ["Cl", "1a", 0.4075, 0.8907, 0.229], ["Cl", "1a", 0.578, 0.1722, 0.6799], ["Cl", "1a", 0.6817, 0.2127, 0.2141], ["Cl", "1a", 0.9019, 0.5102, 0.6828]], "relaxed_in": "r²SCAN+U (U = 3 eV on Cu)", "starting_structure": "a calculated one from the Alexandria database"}, "values": {"sites": {"Na": {"Vzz_1e21_V_per_m2": -0.47, "asymmetry": 0.38, "isotope": "23Na", "quadrupole_coupling_size_MHz": 1.18, "highest_NQR_line_MHz": 0.605}, "Ag1": {"Vzz_1e21_V_per_m2": -2.4, "asymmetry": 0.87}, "Ag2": {"Vzz_1e21_V_per_m2": -4.29, "asymmetry": 0.3}, "Cu": {"Vzz_1e21_V_per_m2": -13.7, "asymmetry": 0.02, "Vzz_axis": "at 89° to its shortest bond (to Cl)", "isotope": "63Cu", "quadrupole_coupling_size_MHz": 72.6, "highest_NQR_line_MHz": 36.3}, "Cl1": {"Vzz_1e21_V_per_m2": 16.2, "asymmetry": 0.2, "isotope": "35Cl", "quadrupole_coupling_size_MHz": 32.0, "highest_NQR_line_MHz": 16.1}, "Cl2": {"Vzz_1e21_V_per_m2": 14.7, "asymmetry": 0.53, "isotope": "35Cl", "quadrupole_coupling_size_MHz": 29.0, "highest_NQR_line_MHz": 15.1}, "Cl3": {"Vzz_1e21_V_per_m2": 10.7, "asymmetry": 0.79, "isotope": "35Cl", "quadrupole_coupling_size_MHz": 21.2, "highest_NQR_line_MHz": 11.7}, "Cl4": {"Vzz_1e21_V_per_m2": -11.7, "asymmetry": 0.37, "isotope": "35Cl", "quadrupole_coupling_size_MHz": 23.1, "highest_NQR_line_MHz": 11.8}, "Cl5": {"Vzz_1e21_V_per_m2": -10.7, "asymmetry": 0.65, "isotope": "35Cl", "quadrupole_coupling_size_MHz": 21.1, "highest_NQR_line_MHz": 11.3}, "Cl6": {"Vzz_1e21_V_per_m2": 15.2, "asymmetry": 0.37, "isotope": "35Cl", "quadrupole_coupling_size_MHz": 30.1, "highest_NQR_line_MHz": 15.4}}}, "ground_state": {"method": "r²SCAN+U", "program": "dft", "energy_above_hull_meV_per_atom": 36, "magnetic_order": "antiferromagnetic"}, "notes_on_the_results": {"notes": ["By Löwdin's projections, Cu's d orbitals hold 9.43 electrons, and dxy + dx²−y² − (dxz + dyz)/2 − dz² is −0.53, with z along the axis of Vzz. These counts move charge from anions to cations, so they compare only between sites with like neighbours, and to about 0.03 electron. A positive imbalance makes Vzz more positive, but uneven p orbitals, which aren't counted, often outweigh it.", "Where the asymmetry is near 1, Vzz's sign and axis say little.", "The remaining notes are on the crystal's structure and ground state.", "The electrons with a U may settle in several states, and this is the lowest that a search found in this cell."]}, "run_times": {"this_property": ["r²SCAN+U single point with electric field gradients (20 atoms, 224 k-points, spin-polarised): 91 s on 16 vCPUs (AMD EPYC).", "r²SCAN+U single point (20 atoms, 224 k-points, spin-polarised): 1.9 min on 16 vCPUs (AMD EPYC).", "Together these used 55 vCPU-minutes."]}}